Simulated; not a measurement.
{"formula": "Bi2W2O9", "space_group": "Pbcn", "property": "point defect", "of": {"defect": "interstitial O"}, "method": {"name": "r²SCAN supercell at one k-point, searched from several starting structures in PBEsol, corrected for its size, and set against HSE06's band edges", "program": "VASP 6.6.1, with our DFT code for the band edges and the permittivity, and pydefect 0.10.1 for the correction", "known_error": "This sort of defect wasn't checked systematically, but donors' levels deeper than 0.1 eV were 0.4 eV from measured ones on average, and anion vacancies' 0.6 eV; formation energies were 0.5 eV off for Schottky and Frenkel pairs, nearly all in halides, and a like calculation of neutral oxygen vacancies was 0.8 eV off."}, "notes": ["Charges from +4 to −2 were calculated, in a supercell of 208 atoms whose images lie 10.9 Å apart. There, at one mean-value k-point, away from Γ, VASP relaxed 24 defect structures with PBEsol, and then, with r²SCAN, the best at each charge that the defect held. A relaxation stops, often at its first step in the second functional, once it is predicted to gain under 4 meV more in the first or 8 meV in the second, and that gain is counted. One that runs out of steps may have up to 50 meV left. The size correction (after Kumagai and Oba) uses a static permittivity of 31 to 56 by axis."], "values": {"host_band_gap_eV": 3.57, "stable_charges": [4, 3, 2, 1, 0, -2], "further_charges_may_be_stable": true, "transition_levels": [{"charges": "+4/+3", "above_valence_band_eV": 0.39, "below_conduction_band_eV": 3.17}, {"charges": "+3/+2", "above_valence_band_eV": 0.5, "below_conduction_band_eV": 3.07}, {"charges": "+2/+1", "above_valence_band_eV": 0.78, "below_conduction_band_eV": 2.79}, {"charges": "+1/0", "above_valence_band_eV": 1.13, "below_conduction_band_eV": 2.44}, {"charges": "0/-2", "above_valence_band_eV": 2.08, "below_conduction_band_eV": 1.49}], "formation_energy_with_fermi_level_at_valence_band_top_eV": {"+4": -0.02, "+3": 0.37, "+2": 0.87, "+1": 1.64, "0": 2.77, "-1": 4.9, "-2": 6.93}, "formation_energy_with_fermi_level_in_mid_gap_eV": 2.77, "growth_for_these_energies": {"favours_the_defect": "most", "chemical_potentials_from_elements_at_0_K_eV": {"O": -1.1}, "in_equilibrium_with": ["O₂ gas at 1000 K and 1 bar"]}, "opposite_growth": {"chemical_potentials_from_elements_at_0_K_eV": {"O": -2.47}, "in_equilibrium_with": ["elemental Bi", "solid WO₃ from the Materials Project"], "adds_to_formation_energy_eV": 1.37}, "unpaired_electrons": {"+4": 0, "+3": 1, "+2": 0, "+1": 1, "0": 0, "-2": 0}, "capture_of_a_carrier": {"charge_before": -2, "captures": "hole", "zero_phonon_line_eV": 2.02, "relaxation_energy_eV": 1.13, "mean_phonon_energy_meV": 47, "huang_rhys_factor": 24.0, "classical_barrier_to_nonradiative_capture_eV": 0.18, "emission_peak_if_radiative_eV": 0.89, "emission_width_at_300_K_eV": 0.64}}, "structure": {"cell": {"a": 23.836, "b": 5.436, "c": 5.458}, "sites": [["Bi", "8d", 0.1963, 0.2282, 0.1342], ["W", "8d", 0.0764, 0.2543, 0.6666], ["O", "4c", 0, 0.6911, 0.25], ["O", "8d", 0.0655, 0.0424, 0.4254], ["O", "8d", 0.0879, 0.4694, 0.9937], ["O", "8d", 0.1515, 0.1809, 0.7268], ["O", "8d", 0.2498, 0.012, 0.4141]], "relaxed_in": "r²SCAN", "starting_structure": "a measured one from the Crystallography Open Database"}, "ground_state": {"method": "r²SCAN", "program": "our DFT code", "energy_above_hull_meV_per_atom": 0, "magnetic_order": "none"}, "notes_on_the_results": {"notes": ["Aligned by the mean electrostatic potential, HSE06's valence-band top lies 0.51 eV below r²SCAN's, and its conduction-band bottom 0.33 eV above r²SCAN's, whose gap is 2.73 eV with the supercell's settings. These values leave out spin–orbit coupling, which narrows the ground state's gap by 0.09 eV. Unless it is said below, a deep level stays put while those edges move, so its depth changes by that edge's shift.", "The level (0/−2) takes more than one electron at once, but there the charge −1 lies 0.05 eV higher, so near that a negative U isn't shown.", "At a charge of −2, it has 1 W at 1.93 Å, 2 Bi at 2.28 to 2.32 Å and 2 O at 2.31 Å. At a charge of 0, it has 1 O at 1.47 Å. At a charge of +1, with one unpaired electron and 68% of the atoms' spin on two O, it has 1 O at 1.39 Å. At a charge of +2, it has 1 O at 1.43 Å. At a charge of +3, with one unpaired electron and 73% of the atoms' spin on three O, it has 2 O at 1.35 to 1.39 Å, and one Bi atom has moved 1.0 Å away from it.", "From its element at 0 K, whatever else that would form, it costs 1.10 eV less.", "At a charge of −2 the defect can capture a hole from the valence-band top, which frees 2.02 eV. The atoms then move, by 4.1 amu^½ Å in mass-weighted distance, and give 1.13 eV to phonons, so the emission peaks at 0.89 eV. Of that relaxation, 0.14 eV is the correction for the cell's size, mostly for the ions' polarisation beyond it. The motion and its forces are only those within the cell. By the forces that set off that motion, the phonons' mean energy is 47 meV, and so the Huang–Rhys factor is 24. That makes the band 0.54 eV wide at half its height in the cold, and 0.64 eV at 300 K. The two states' parabolas cross 0.18 eV up, which is the classical barrier to capture without light. Any error in HSE06's gap passes into these energies. This capture is at the level (−1/−2), 2.02 eV above the valence-band top and 1.54 eV below the conduction-band bottom. That isn't among the levels above, since the state at a charge of −1 misses being stable by 0.05 eV where it comes nearest. In that state, with one unpaired electron and 85% of the atoms' spin on two O, it has 1 W at 1.96 Å and 2 O at 2.00 to 2.28 Å. Stiff modes rule the phonons' mean energy, so the Huang–Rhys factor is a lower bound. The hole is taken from its band's edge, though by this method it first traps itself in this crystal, by 0.36 eV, which would lower the zero-phonon line by as much. In our tests in GaN, this method's emission peaks were 0.15 to 0.9 eV too low.", "O₂ is taken as no richer than at 1000 K and 1 bar, and all else is at 0 K. With the Fermi level less than 0.01 eV above the valence-band top, or less than 0.10 eV below the conduction-band bottom, its energy is below zero, so it would form until it had pushed the Fermi level back.", "The level (+4/+3) lies inside r²SCAN's own valence band, and would leave the gap if it moved with that edge to HSE06's. The level (+3/+2) lies inside r²SCAN's own valence band, and would leave the gap if it moved with that edge to HSE06's. By this method, the last hole at a charge of +4 and +3 is bound hardly more deeply, if at all, than one that traps itself in the perfect crystal, which gains 0.36 eV with its self-interaction avoided. So it may belong or pass to the host, and those charges may not be stable. The charge +3 is stable by only 0.05 eV, which is within this method's error, so it may not be stable at all. Its structure at a charge of +4 isn't described here, and may differ by bonds that are broken or made. Each charge's spin was chosen at a k-point that splits degenerate levels, and in PBEsol unless another came close there, so a higher one may be the true one. Only its likeliest places were calculated, so a lower one may have been missed. Only the nearest neighbours are listed, so longer bonds may be left out. In such a compound of Bi and W, HSE06's gap may be too wide as well as too narrow, and the levels' depths err with it. The edges' error also passes into the formation energies of charged states, and of those with a shallow or localised carrier.", "The remaining notes are on the crystal's structure and ground state.", "The crystal's relaxation began in space group Pna2_1 with 52 atoms in the primitive cell, and ended within 0.03 Å of the higher symmetry of space group Pbcn.", "Without spin–orbit coupling, a wide gap in r²SCAN of an oxide of Bi is typically within about 10% of the measured edge of absorption."]}, "run_times": {"this_property": ["Our DFT code, r²SCAN single point (52 atoms, 18 k-points): 45 s on 4 vCPUs (AMD EPYC).", "Our DFT code, r²SCAN single point (52 atoms, 50 k-points): 35 s on 16 vCPUs (AMD EPYC).", "Our DFT code, HSE06 single point with band energies (52 atoms, 18 k-points, bands at 4 k-points): 6.8 min on 32 vCPUs (AMD EPYC).", "Our DFT code, r²SCAN single point with band energies (52 atoms, 30 k-points, bands at 4 k-points): 36 s on 16 vCPUs (AMD EPYC).", "Our DFT code, r²SCAN DFPT Γ-point phonons, permittivity and Born charges with their ground state (52 atoms, 24 k-points, further k-points of its own for the field's response): 12 min on 16 vCPUs (AMD EPYC).", "pydefect, finite-size charge corrections, 27 runs: 2 to 6 s each on 4 vCPUs, summing to 1.7 min.", "Its runs, timed or not, include those on the perfect crystal, and any on an element, but not those behind its hull of competing phases."]}}